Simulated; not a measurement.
{"formula": "Li2TlSbBr6", "space_group": "R-3", "property": "Mössbauer parameters", "of": {"nucleus": "121Sb"}, "method": {"name": "r²SCAN+rVV10", "program": "dft", "known_error": "In our tests its isomer shifts missed 16 measured ones by 0.5 mm/s on average, and its quadrupole couplings missed 83 measured ones of various elements, three of them Sb's, by 10% in the median."}, "notes": ["The parameters are for atoms at rest. Velocities are for the γ ray of 37.13 keV. The coupling is eQVzz, for the ground level's tabulated quadrupole moment Q of −543 mb (Stone, IAEA, INDC(NDS)-0833, 2021).", "The isomer shift is against InSb, from the density at the nucleus by a straight line that is fitted to the measured shifts of 16 sites. In our tests that line put InSb itself at +0.47 mm/s, and not at zero. How well it ranks similar crystals hasn't been tested.", "Spin–orbit coupling is left out, which can move the gradients at and beside Tl and Sb. In our tests it moved some heavy elements' by next to nothing, and Bi's in Bi₂Se₃ by over half.", "The remaining notes are on the crystal's structure and ground state.", "Without spin–orbit coupling, the gap in r²SCAN+rVV10 of a halide of Tl or Pb is typically about 10% too narrow.", "With spin–orbit coupling a gap in r²SCAN+rVV10 is usually too narrow, so it needn't be nearer the real one than the gap without."], "values": {"sites": {"Sb": {"isomer_shift_mm_per_s": -9.8, "quadrupole_coupling_mm_per_s": -0.3, "Vzz_1e21_V_per_m2": 0.69, "asymmetry": 0, "Vzz_axis": "along c"}}}, "structure": {"cell": {"a": 6.871, "c": 23.375}, "sites": [["Li", "6c", 0, 0, 0.1687], ["Tl", "3a", 0, 0, 0], ["Sb", "3b", 0, 0, 0.5], ["Br", "18f", 0.0056, 0.3421, 0.4332]], "relaxed_in": "r²SCAN+rVV10", "starting_structure": "a calculated one from the Alexandria database"}, "ground_state": {"method": "r²SCAN+rVV10", "program": "dft", "energy_above_hull_meV_per_atom": 35, "magnetic_order": "none"}, "notes_on_the_results": {"notes": ["By Löwdin's projections, Sb's valence shell holds 1.96 s and 2.12 p electrons, of which the p orbital along the axis of Vzz holds 0.70 electrons, and the two across it 0.71 each on average. These counts move charge from anions to cations, so they compare only between sites with like neighbours, and to about 0.03 electron. In our tests an imbalance of under 0.2 electron followed the gradient poorly. In a few test crystals an s electron was worth about −19 mm/s of shift, and a p electron +1."]}, "run_times": {"this_property": ["r²SCAN+rVV10 single point with electric field gradients (10 atoms, 196 k-points): 8 s on 16 vCPUs (Intel Xeon).", "r²SCAN+rVV10 single point (10 atoms, 196 k-points): 10 s on 16 vCPUs (Intel Xeon).", "Together these used 4.8 vCPU-minutes."]}}